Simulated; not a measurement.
{"formula": "C16H17NO2S", "space_group": "P2_1", "property": "spin–orbit splittings at the band edges", "method": {"name": "r²SCAN with spin–orbit coupling", "program": "dft", "known_error": "In our tests on 11 semiconductors with no atom heavier than tellurium, r²SCAN's split-off energies were typically 5% under the measured ones (in Carrier and Wei, arXiv:cond-mat/0403409), while its gaps are usually too narrow, and its spin splittings have had only one test against measurement (Sakano et al., arXiv:1205.3005)."}, "notes": ["The bands, and so the gap, were made self-consistent with spin–orbit coupling, with no atom moved.", "Coordinates of k are in the reciprocal axes of the conventional cell.", "The remaining notes are on the crystal's structure and ground state.", "In a crystal of molecules, the gap in r²SCAN+rVV10 was typically 35 to 45% narrower than by G₀W₀ in our tests."], "structure": {"cell": {"a": 7.115, "b": 12.45, "c": 7.988, "beta": 102.8}, "sites": [["C", "2a", 0.0004, 0, 0.363], ["C", "2a", 0.0204, 0.2083, 0.9916], ["C", "2a", 0.0356, 0.5552, 0.4957], ["C", "2a", 0.0519, 0.0204, 0.6677], ["C", "2a", 0.1012, 0.2259, 0.1755], ["C", "2a", 0.1204, 0.9105, 0.3839], ["C", "2a", 0.1779, 0.9329, 0.6927], ["C", "2a", 0.2076, 0.8774, 0.5487], ["C", "2a", 0.2829, 0.9026, 0.8702], ["C", "2a", 0.3071, 0.2593, 0.2436], ["C", "2a", 0.3379, 0.3033, 0.555], ["C", "2a", 0.3726, 0.2318, 0.4308], ["C", "2a", 0.3946, 0.2789, 0.7287], ["C", "2a", 0.4652, 0.1348, 0.4831], ["C", "2a", 0.4769, 0.6104, 0.3431], ["C", "2a", 0.4872, 0.1819, 0.78], ["H", "2a", -0.0006, 0.2513, 0.2508], ["H", "2a", 0.0227, 0.0612, 0.7788], ["H", "2a", 0.1121, 0.2179, 0.9009], ["H", "2a", 0.1324, 0.7228, 0.0567], ["H", "2a", 0.1328, 0.6232, 0.5142], ["H", "2a", 0.1459, 0.8678, 0.2728], ["H", "2a", 0.1961, 0.9202, 0.9636], ["H", "2a", 0.267, 0.3792, 0.5146], ["H", "2a", 0.3018, 0.808, 0.5655], ["H", "2a", 0.3156, 0.346, 0.2242], ["H", "2a", 0.3231, 0.8179, 0.8779], ["H", "2a", 0.3668, 0.3355, 0.8237], ["H", "2a", 0.3977, 0.2197, 0.1681], ["H", "2a", 0.4156, 0.9498, 0.9073], ["H", "2a", 0.4035, 0.5351, 0.3032], ["H", "2a", 0.4683, 0.6618, 0.085], ["H", "2a", 0.4933, 0.0791, 0.3869], ["O", "2a", 0.1446, 0.4574, 0.9628], ["O", "2a", 0.267, 0.6151, 0.8302], ["N", "2a", 0.0744, 0.1148, 0.1081], ["S", "2a", 0.1075, 0.5458, 0.8434]], "relaxed_in": "r²SCAN+rVV10", "starting_structure": "a measured one from the Crystallography Open Database"}, "values": {"r²SCAN_gap_without_the_coupling_eV": 4.06, "r²SCAN_gap_with_the_coupling_eV": 4.06, "valence_top_at": "Γ", "conduction_bottom_at": "zone-boundary point k = (0.5, 0, 0)", "valence_spin_splitting_meV": 0, "valence_spin_splitting_coefficient_α_eV_Å": "under 0.05", "conduction_spin_splitting_meV": 0, "conduction_spin_splitting_coefficient_α_eV_Å": "under 0.05"}, "ground_state": {"method": "r²SCAN+rVV10", "program": "dft", "energy_above_hull_meV_per_atom": 207, "magnetic_order": "none"}, "notes_on_the_results": {"notes": ["Without the coupling, neither edge is a threefold level that lies clear of the other bands, so no split-off energy is given.", "Spins at the valence edge: the band's two branches lie within 1 meV of each other. Near Γ they have no splitting that is linear in k, or one with a coefficient under 0.05 eV Å.", "Spins at the conduction edge: the band's two branches lie within 1 meV of each other. Near the zone-boundary point k = (0.5, 0, 0) they have no splitting that is linear in k, or one with a coefficient under 0.05 eV Å."]}, "run_times": {"this_property": ["r²SCAN single point, 2 runs (74 atoms): 13 s (20 k-points) and 82 s (60 k-points) on 16 vCPUs.", "r²SCAN single point with band energies, 3 runs (74 atoms, 20 k-points): from 19 s (bands at 10 k-points) to 2.3 min (bands at 69 k-points) on 16 vCPUs, summing to 3.0 min.", "r²SCAN+SOC single point with band energies (74 atoms, 20 k-points, with a search for the band edges over many further k-points): 3.1 min on 16 vCPUs (AMD EPYC).", "Together these used 2.0 vCPU-hours."]}}